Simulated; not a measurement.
{"formula": "CuCmS2", "space_group": "P2_1/c", "property": "band gap", "method": {"name": "HSE06, without phonons or spin–orbit coupling, but for the values that name the coupling", "program": "dft", "known_error": "We have no test on such magnets, and in our tests on four magnetic dioxides of actinides HSE06 missed the measured gap by 0.3 eV on average."}, "notes": ["That is with the moments along c, and is only an estimate, since a magnet's band edges may be other states in the two methods.", "The remaining notes are on the crystal's structure and ground state.", "Nearly all the compounds of Cm from which the hull is built are copies of like elements' compounds, so a missing competing phase is likelier than usual.", "r²SCAN can choose the wrong magnetic order, or give one to a crystal that really has none."], "structure": {"cell": {"a": 6.463, "b": 7.107, "c": 6.799, "beta": 97.69}, "sites": [["Cu", "4e", 0.079, 0.1578, 0.0538], ["Cm", "4e", 0.3082, 0.5513, 0.1982], ["S", "4e", 0.0879, 0.6155, 0.7781], ["S", "4e", 0.4178, 0.2259, 0.0021]], "relaxed_in": "r²SCAN", "starting_structure": "a guess, made by putting other elements into another crystal's structure, with its cell estimated from like compounds, by learned potentials and a fit to DFT's volumes"}, "values": {"band_gap_eV": 2.19, "gap_type": "direct", "valence_top_at": "Γ", "conduction_bottom_at": "Γ", "least_direct_gap_eV": 2.19, "band_gap_with_spin_orbit_eV": 2.17}, "ground_state": {"method": "r²SCAN", "program": "dft", "energy_above_hull_meV_per_atom": 0, "band_gap_eV": 1.52, "band_gap_with_spin_orbit_eV": 1.5, "magnetic_order": "antiferromagnetic"}, "notes_on_the_results": {"notes": ["The gap with spin–orbit coupling is HSE06's, less the 0.02 eV that the coupling takes from the gap in r²SCAN on this structure."]}, "run_times": {"this_property": ["HSE06 single point with band energies (16 atoms, 24 k-points, bands at 6 k-points, spin-polarised): 9.3 min on 16 vCPUs (Intel Xeon)."]}}